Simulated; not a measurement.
{"formula": "Ni7PdSi8", "space_group": "P-1", "property": "relaxed structure and formation energy", "method": {"name": "r²SCAN", "program": "dft", "known_error": "On alloys and other crystals with few anions or none in our tests, it missed measured formation enthalpies by 0.05 eV per atom and volumes by 1.5% on average. Its competing phases and elements may have used one too. Put on one zero, their energies agreed within 0.13 meV per atom in nine of ten, but about one magnetic run in fifty ended in another state."}, "notes": ["A learned potential took the relaxation's first steps, and DFT finished it. No distortion of lower symmetry was looked for, except any that an order of spins or orbitals brings, so the crystal may be unstable against one.", "The hull is built from a list of measured and predicted phases of these elements, in the same method. Most of those were relaxed by a learned potential and then loosely by DFT, which in a few left the potential's cell as it was.", "In our tests the cohesive energies of 22 transition metals missed by 0.4 eV per atom on average, and a compound carries its elements' errors in proportion.", "The states at the Fermi level are averaged over about 0.1 eV.", "A label such as Ni1 counts that element's sites, in the structure's order.", "Our list of phases has no other structure of this formula, so none was compared."], "structure": {"cell": {"a": 7.653, "b": 7.67, "c": 8.481, "alpha": 114.39, "beta": 114.27, "gamma": 94.95}, "sites": [["Ni", "2i", 0.029, 0.3393, 0.3773], ["Ni", "2i", 0.1616, 0.9668, 0.6213], ["Ni", "2i", 0.2247, 0.9147, 0.1267], ["Ni", "2i", 0.2777, 0.5907, 0.8701], ["Ni", "2i", 0.3405, 0.5273, 0.3751], ["Ni", "2i", 0.4137, 0.2195, 0.1277], ["Ni", "2i", 0.4686, 0.1564, 0.6196], ["Pd", "2i", 0.0921, 0.2783, 0.8748], ["Si", "2i", 0.064, 0.6349, 0.382], ["Si", "2i", 0.1118, 0.1894, 0.1309], ["Si", "2i", 0.1414, 0.0673, 0.3821], ["Si", "2i", 0.2111, 0.622, 0.1345], ["Si", "2i", 0.3063, 0.8897, 0.8744], ["Si", "2i", 0.3629, 0.4448, 0.6257], ["Si", "2i", 0.4016, 0.3053, 0.8747], ["Si", "2i", 0.4418, 0.8598, 0.6236]], "relaxed_in": "r²SCAN", "before_relaxation": {"source": "an ordered model of a disordered alloy, made by putting other elements into a structure from the Materials Project or the Crystallography Open Database and relaxing it with the learned potential PET-OMat", "space_group": "P-1", "cell": {"a": 7.837, "b": 7.859, "c": 8.407, "alpha": 115.53, "beta": 115.28, "gamma": 94.53}, "sites": [["Ni", "2i", 0.0294, 0.34, 0.3787], ["Ni", "2i", 0.1624, 0.9666, 0.6222], ["Ni", "2i", 0.2245, 0.915, 0.1295], ["Ni", "2i", 0.2756, 0.5887, 0.8686], ["Ni", "2i", 0.3412, 0.5269, 0.3757], ["Ni", "2i", 0.4129, 0.2196, 0.127], ["Ni", "2i", 0.4662, 0.1547, 0.617], ["Pd", "2i", 0.0919, 0.2789, 0.8747], ["Si", "2i", 0.0691, 0.6314, 0.3823], ["Si", "2i", 0.115, 0.1867, 0.1303], ["Si", "2i", 0.136, 0.0706, 0.3825], ["Si", "2i", 0.2081, 0.6262, 0.1364], ["Si", "2i", 0.3098, 0.8852, 0.8756], ["Si", "2i", 0.3672, 0.4408, 0.6259], ["Si", "2i", 0.3977, 0.3092, 0.8752], ["Si", "2i", 0.4386, 0.8634, 0.6244]]}}, "values": {"formation_energy_eV_per_atom": -0.463, "energy_above_hull_meV_per_atom": 21, "cohesive_energy_eV_per_atom": 5.09, "band_gap_eV": 0.0, "states_at_fermi_level_per_eV_per_atom": 0.27, "unenhanced_sommerfeld_coefficient_mJ_per_K2_per_mol_of_atoms": 0.63, "density_g_per_cm3": 6.27, "volume_Å3_per_atom": 12.29, "magnetic_order": "none", "dimensions_of_bonding": 3, "is_polar": false, "nearest_neighbours_Å": {"Ni–Si": 2.24, "Pd–Si": 2.36}, "neighbours": {"Ni1, Ni5 and Ni7": "6 Si at 2.24 to 2.42 Å and 4 Ni at 2.66 to 2.73 Å", "Ni2, Ni3, Ni4 and Ni6": "6 Si at 2.27 to 2.47 Å, 3 Ni at 2.64 to 2.74 Å and 1 Pd at 2.70 to 2.74 Å", "Pd": "6 Si at 2.36 to 2.49 Å and 4 Ni (1 at 2.70, 1 at 2.72 and 2 at 2.74 Å)", "Si1": "5 Ni at 2.24 to 2.44 Å, 1 Pd at 2.41 Å and 1 Si at 2.62 Å", "Si2 and Si3": "5 Ni at 2.28 to 2.42 Å, 1 Pd at 2.49 Å and 2 Si at 2.60 to 2.64 Å", "Si4": "4 Ni (1 at 2.27, 2 at 2.32 and 1 at 2.42 Å) and 2 Pd at 2.40 and 2.49 Å", "Si5, Si6 and Si8": "6 Ni at 2.26 to 2.42 Å and 2 Si at 2.62 to 2.68 Å", "Si7": "5 Ni (2 at 2.28, 2 at 2.46 and 1 at 2.47 Å), 1 Pd at 2.36 Å and 2 Si at 2.66 and 2.67 Å"}, "shortest_distances_of_other_pairs_Å": {"Pd–Pd": 3.92}, "lowest_mixture_of_other_formulas": [{"formula": "NiSi", "space_group": "Pnma", "share_of_atoms": 0.625, "formation_energy_eV_per_atom": -0.475, "structure_is_from": "the Materials Project"}, {"formula": "NiSi2", "space_group": "Fm-3m", "share_of_atoms": 0.188, "formation_energy_eV_per_atom": -0.351, "structure_is_from": "the Materials Project"}, {"formula": "NiPdSi", "space_group": "P4/nmm", "share_of_atoms": 0.188, "formation_energy_eV_per_atom": -0.648, "structure_is_by_analogy": true}], "energy_above_that_mixture_meV_per_atom": 21}, "notes_on_the_results": {"notes": ["The formation energy is relative to ferromagnetic fcc Ni, fcc Pd (ferromagnetic in r²SCAN, unlike the real metal; the moments lower it by about 10 meV per atom) and diamond Si.", "No lower state came from starting with parallel spins."]}, "run_times": {"relaxation_and_ground_state": ["The learned potential PET-OMat, first guess at the structure, which DFT may not use (32 atoms): 8 s on 4 vCPUs (Intel Xeon).", "r²SCAN single point, 2 runs (32 atoms, spin-polarised): 53 s (3×3×3 k-mesh) and 91 s (100 k-points, light settings) on 4 vCPUs (Intel Xeon 6975P-C).", "r²SCAN single point, 2 runs (32 atoms, 100 k-points, light settings): 26 s (spin-polarised) and 42 s on 16 vCPUs.", "r²SCAN single point (32 atoms, 294 k-points): 5 s on one H100 GPU.", "r²SCAN relaxation, 2 runs (32 atoms): 55 s (5×5×5 k-mesh, 8 steps) and 2.8 min (294 k-points, 6 steps) on 16 vCPUs.", "r²SCAN single point with band energies (32 atoms, 5×5×5 k-mesh, bands at 373 k-points): 5 s on one H100 GPU.", "Together these used 88 vCPU-minutes and 10 s of an H100."]}}